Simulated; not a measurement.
{"formula": "Ba4Zn3In", "space_group": "I4/mmm", "property": "electric field gradients and quadrupole couplings", "method": {"name": "r²SCAN", "program": "dft", "known_error": "In our tests on 74 crystals, 83 quadrupole couplings of various elements lay typically 10% from the measured ones, and within 25% four times in five, though small ones can be far off."}, "notes": ["The gradients are for atoms at rest. Vzz is the tensor's principal value of largest size. A coupling is the size of eQVzz/h, for the isotope's tabulated quadrupole moment Q (Stone, IAEA, INDC(NDS)-0833, 2021). A site's number counts its element's sites in the structure's order.", "Spin–orbit coupling is left out, which can move the gradients at and beside In. In our tests it moved some heavy elements' by next to nothing, and Bi's in Bi₂Se₃ by over half."], "caution": "Some of these results are doubtful; see the notes after them.", "structure": {"cell": {"a": 5.852, "c": 16.514}, "sites": [["Ba", "8g", 0, 0.5, 0.1276], ["Zn", "2a", 0, 0, 0], ["Zn", "4e", 0, 0, 0.2507], ["In", "2b", 0, 0, 0.5]], "relaxed_in": "r²SCAN", "starting_structure": "a calculated one from the Alexandria database"}, "values": {"sites": {"Ba": {"Vzz_1e21_V_per_m2": -2.26, "asymmetry": 0.7, "isotope": "137Ba", "quadrupole_coupling_size_MHz": 12.9, "highest_NQR_line_MHz": 6.97}, "Zn1": {"Vzz_1e21_V_per_m2": -1.4, "asymmetry": 0.0, "isotope": "67Zn", "quadrupole_coupling_size_MHz": 4.13, "highest_NQR_line_MHz": 1.24}, "Zn2": {"Vzz_1e21_V_per_m2": 0.66, "asymmetry": 0.0, "isotope": "67Zn", "quadrupole_coupling_size_MHz": 1.96, "highest_NQR_line_MHz": 0.587}, "In": {"Vzz_1e21_V_per_m2": -0.73, "asymmetry": 0.0, "Vzz_axis": "along c", "isotope": "115In", "quadrupole_coupling_size_MHz": 13.5, "highest_NQR_line_MHz": 2.26}}}, "ground_state": {"method": "r²SCAN", "program": "dft", "energy_above_hull_meV_per_atom": 51, "magnetic_order": "none"}, "notes_on_the_results": {"notes": ["At In, a coarser mesh of k-points changes the gradient by 8%.", "By Löwdin's projections, In's p orbital along the axis of Vzz holds 0.77 electrons, and the two across it 0.75 each on average. These counts move charge from anions to cations, so they compare only between sites with like neighbours, and to about 0.03 electron. So small an imbalance says little about the gradient.", "At Ba, Zn1 and Zn2, a coarser mesh of k-points may change the gradient by up to a quarter, or by 0.04 × 10²¹ V/m² where it is small."]}, "run_times": {"this_property": ["r²SCAN single point with electric field gradients (8 atoms, 1,600 k-points): 18 s on 16 vCPUs (Intel Xeon).", "r²SCAN single point with electric field gradients (8 atoms, 800 k-points): 33 s on 4 vCPUs (Intel Xeon).", "r²SCAN single point (8 atoms, 288 k-points): 28 s on 4 vCPUs (AMD EPYC).", "Together these used 8.9 vCPU-minutes."]}}